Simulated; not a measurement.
{"formula": "RbAgSe4", "space_group": "P2_12_12_1", "property": "band gap", "method": {"name": "HSE06, without phonons or spin–orbit coupling, but for the values that name the coupling", "program": "dft", "known_error": "In our tests on 80 compounds of Cu or Ag, HSE06 missed the measured gap by 0.35 eV on average, and was usually too narrow."}, "notes": ["HSE06's band edges were sought on its k-mesh, at points where the ground state's bands lie at or near their edges, and where its own levels pointed to a narrower gap. So a place that symmetry doesn't fix is usually taken from those bands, and is only rough.", "Coordinates of k are in the reciprocal axes of the conventional cell."], "structure": {"cell": {"a": 5.765, "b": 8.852, "c": 13.274}, "sites": [["Rb", "4a", 0.1654, 0.055, 0.3388], ["Ag", "4a", 0.0353, 0.1349, 0.0661], ["Se", "4a", 0.0873, 0.5799, 0.9227], ["Se", "4a", 0.1301, 0.6825, 0.6153], ["Se", "4a", 0.135, 0.3626, 0.8168], ["Se", "4a", 0.1917, 0.8617, 0.1034]], "relaxed_in": "r²SCAN+rVV10", "starting_structure": "a measured one from the Crystallography Open Database"}, "values": {"band_gap_eV": 1.95, "gap_type": "direct", "valence_top_at": "near k = (0.47, 0.04, 0.06)", "conduction_bottom_at": "near k = (0.47, 0.04, 0.06)", "least_direct_gap_eV": 1.95, "band_gap_with_spin_orbit_eV": 1.92}, "measured": ["Measured: band gap 1.58 eV (optical diffuse reflectance)."], "ground_state": {"method": "r²SCAN+rVV10", "program": "dft", "energy_above_hull_meV_per_atom": 0, "band_gap_eV": 1.36, "magnetic_order": "none"}, "notes_on_the_results": {"notes": ["The valence bands are as high at the zone-boundary point k = (0.5, 0.5, 0), to within 0.01 eV.", "The gap with spin–orbit coupling is HSE06's, less the 0.03 eV that the coupling takes from the gap in r²SCAN on this structure."]}, "run_times": {"this_property": ["HSE06 single point with band energies (24 atoms, 16 k-points, bands at 6 k-points): 55 s on 32 vCPUs (AMD EPYC).", "r²SCAN single point (24 atoms, 16 k-points): 30 s on 4 vCPUs (AMD EPYC).", "r²SCAN single point (24 atoms, 60 k-points): 22 s on 16 vCPUs (AMD EPYC).", "r²SCAN single point with band energies, 2 runs (24 atoms, 16 k-points): 21 s (bands at 21 k-points) and 38 s (bands at 43 k-points) on 16 vCPUs (AMD EPYC).", "r²SCAN single point with band energies (24 atoms, 16 k-points, bands at 6 k-points): 36 s on 4 vCPUs (AMD EPYC).", "r²SCAN+SOC single point with band energies (24 atoms, 16 k-points, with a search for the band edges over many further k-points): 4.3 min on 16 vCPUs (AMD EPYC).", "Together these used 2.1 vCPU-hours.", "Of these, the runs added for a study of the band edges with spin–orbit coupling (methods run: r²SCAN, r²SCAN+SOC) used 95 vCPU-minutes.", "A calculation may also rest on runs that weren't added for it."]}}